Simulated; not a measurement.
{"formula": "SrAu2SnSe4", "space_group": "I222", "property": "Seebeck coefficient against doping and temperature", "of": {"carriers": "electrons"}, "method": {"name": "Boltzmann equation at a constant relaxation time, on r²SCAN's bands with spin–orbit coupling and without rVV10", "program": "The DFT code and BoltzTraP2 26.3.1", "known_error": "In our tests on 18 doped crystals with gaps under 1 eV in r²SCAN, it missed 76 measured coefficients by 24 μV/K in the median, and nine in ten by under 100."}, "notes": ["BoltzTraP2 interpolated the bands from 163 k-points that symmetry leaves distinct, and misses further points near the edges by about 1 meV.", "Each mass is that of one parabolic band with as many electrons and the same conductivity or Seebeck coefficient. Those are of the electrons alone, and count the undoped crystal's own among them.", "The values without an axis are for grains of all orientations side by side.", "While one sign of carrier conducts, the coefficient depends on how the relaxation time changes with energy, and not on its length. The second set of values has scattering in proportion to the density of states, which in doped crystals missed measurements by more, nearly always falling short, and sometimes had the wrong sign.", "Doping only moves the Fermi level in the static crystal's bands, which is crude at 10²¹ per cm³. Phonon drag and polarons are left out, and whether the crystal can be so doped or so heated isn't calculated."], "caution": "Some of these results are doubtful; see the notes after them.", "structure": {"cell": {"a": 6.806, "b": 7.849, "c": 8.288}, "sites": [["Sr", "2a", 0, 0, 0], ["Au", "4h", 0.5, 0.3105, 0], ["Sn", "2d", 0, 0.5, 0], ["Se", "8k", 0.2136, 0.3077, 0.1776]], "relaxed_in": "r²SCAN+rVV10", "starting_structure": "a calculated one, made by putting other elements into a structure from the Materials Project or the Crystallography Open Database and relaxing it with the learned potential PET-OMat"}, "values": {"net_doping_per_cm3": [1e+18, 1e+19, 1e+20, 1e+21], "seebeck_coefficient_microvolt_per_K": {"300 K": [-411, -227, -106, -63], "600 K": [-570, -377, -212, -96], "900 K": [-486, -465, -279, -118]}, "seebeck_coefficient_with_scattering_by_density_of_states_microvolt_per_K": {"300 K": [-328, -143, -28, 28], "600 K": [-447, -253, -84, 28], "900 K": [-354, -338, -153, -4]}, "seebeck_coefficient_by_axis_microvolt_per_K": {"a": {"300 K": [-411, -227, -108, -61], "600 K": [-571, -378, -212, -92], "900 K": [-597, -465, -277, -114]}, "b": {"300 K": [-408, -224, -100, -53], "600 K": [-557, -363, -196, -84], "900 K": [-454, -449, -264, -106]}, "c": {"300 K": [-413, -230, -112, -76], "600 K": [-586, -393, -229, -114], "900 K": [-347, -481, -298, -135]}}, "conductivity_over_relaxation_time_1e18_per_ohm_m_s": {"300 K": [0.062, 0.6, 5.0, 28], "600 K": [0.044, 0.43, 3.7, 22], "900 K": [0.034, 0.27, 2.5, 17]}, "conductivity_over_relaxation_time_by_axis_1e18_per_ohm_m_s": {"a": {"300 K": [0.087, 0.85, 7.1, 41], "600 K": [0.062, 0.61, 5.3, 31], "900 K": [0.044, 0.38, 3.6, 24]}, "b": {"300 K": [0.058, 0.56, 4.5, 20], "600 K": [0.038, 0.37, 3.2, 16], "900 K": [0.028, 0.22, 2.0, 12]}, "c": {"300 K": [0.04, 0.39, 3.4, 23], "600 K": [0.03, 0.3, 2.7, 18], "900 K": [0.029, 0.21, 1.9, 14]}}, "undoped_seebeck_coefficient_microvolt_per_K": {"600 K": -13, "900 K": 111}, "undoped_seebeck_coefficient_with_scattering_by_density_of_states_microvolt_per_K": {"600 K": -65, "900 K": 185}, "undoped_seebeck_coefficient_by_axis_microvolt_per_K": {"a": {"600 K": -580, "900 K": -289}, "b": {"600 K": 38, "900 K": 153}, "c": {"600 K": 382, "900 K": 341}}, "undoped_conductivity_over_relaxation_time_1e18_per_ohm_m_s": {"600 K": 0.00061, "900 K": 0.022}, "undoped_conductivity_over_relaxation_time_by_axis_1e18_per_ohm_m_s": {"a": {"600 K": 0.00055, "900 K": 0.018}, "b": {"600 K": 0.00057, "900 K": 0.02}, "c": {"600 K": 0.00072, "900 K": 0.029}}, "undoped_carriers_of_each_sign_per_cm3": {"600 K": 7000000000000000.0, "900 K": 3.2e+17}, "fermi_level_above_the_conduction_band_bottom_eV": {"300 K": [-0.05, 0.01, 0.12, 0.27], "600 K": [-0.19, -0.07, 0.07, 0.23], "900 K": [-0.38, -0.2, -0.02, 0.19]}, "conductivity_mass_in_electron_masses": {"300 K": [0.46, 0.47, 0.56, 1.0], "600 K": [0.65, 0.66, 0.76, 1.3], "900 K": [1.0, 1.0, 1.1, 1.7]}, "seebeck_mass_in_electron_masses": {"300 K": [0.53, 0.56, 0.83, 2.1], "600 K": [0.91, 0.94, 1.1, 1.7], "900 K": [1.3, 1.3, 1.3, 1.5]}, "highest_power_factor_over_relaxation_time_1e10_W_per_m_K2_s": {"300 K": 12, "600 K": 23, "900 K": 27}, "doping_at_that_power_factor_per_cm3": {"300 K": 7e+20, "600 K": 5e+20, "900 K": 5e+20}, "seebeck_coefficient_at_that_power_factor_microvolt_per_K": {"300 K": -76, "600 K": -131, "900 K": -170}, "with_a_coefficient_of_at_least_100_microvolt_per_K": {"highest_power_factor_over_relaxation_time_1e10_W_per_m_K2_s": {"300 K": 5.9}, "doping_at_that_power_factor_per_cm3": {"300 K": 1e+20}, "seebeck_coefficient_at_that_power_factor_microvolt_per_K": {"300 K": -101}}, "gap_of_these_bands_eV": 0.9}, "ground_state": {"method": "r²SCAN+rVV10", "program": "dft", "energy_above_hull_meV_per_atom": 54, "magnetic_order": "none"}, "notes_on_the_results": {"notes": ["The undoped crystal's own electrons and holes change the coefficient by 10 μV/K or more up to 10¹⁸ per cm³ at 900 K, and the second set's often at heavier doping and lower temperature too. Those values hang on the gap, and on giving electrons and holes the same relaxation time. r²SCAN usually makes a gap too narrow. HSE06 gives these bands a gap of 1.28 eV.", "The bands have a gap of 0.90 eV, against a gap of 0.95 eV without spin–orbit coupling.", "Within 0.3 eV of their bottom, the conduction bands have minima at Γ (one valley), at the zone-boundary point k = (0, 0, 1) (one valley, 0.07 eV higher) and at a point near k = (0.28, 0.39, 0.56) (4 valleys, 0.21 eV higher). Here k is in the reciprocal axes of the conventional cell. Valleys with a barrier of under 15 meV between them count as one.", "The undoped values hang on the gap, and the coefficient above all on the assumption that electrons and holes have the same relaxation time. At 600 K they hold only for a perfect crystal, since a real one's defects can outnumber so few carriers. At 300 K the gap is too wide for the sums to give them.", "The highest power factor is sought among the dopings of 10¹⁷ to 10²¹ per cm³ that give the coefficient the carriers' own sign, and leave the Fermi level within 0.5 eV of the gap. At 300 K its coefficient is under 100 μV/K in size, so the carriers' own conduction of heat would leave a poor thermoelectric.", "The remaining notes are on the crystal's structure and ground state.", "At its size, the gap in r²SCAN+rVV10 is typically 20 to 40% too narrow, by our tests, and can be under half the real one."]}, "run_times": {"this_property": ["r²SCAN single point, 2 runs (8 atoms): 11 s (45 k-points) and 18 s (192 k-points) on 4 vCPUs (AMD EPYC).", "r²SCAN single point with band energies, 2 runs (8 atoms, 108 k-points): 18 s (bands at 8 k-points) and 38 s (bands at 95 k-points) on 4 vCPUs (AMD EPYC).", "r²SCAN+SOC single point with band energies, 3 runs (8 atoms, 96 k-points): from 23 s (bands at 84 k-points) to 56 s (bands at 73 k-points) on 16 vCPUs, summing to 1.9 min.", "BoltzTraP2, band interpolation and Boltzmann transport (8 atoms, 8 bands, 163 irreducible k-points): 5 s on 4 vCPUs (AMD EPYC).", "BoltzTraP2, band interpolation and search for valleys (8 atoms, 8 bands, 163 irreducible k-points): 3 s on 4 vCPUs (AMD EPYC).", "Together these used 36 vCPU-minutes."]}}